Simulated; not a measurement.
{"material": "MoSi₂ on c-BN(001)", "family": "contacts to nitride semiconductors", "design": {"semiconductor": "c-BN", "face": "(001)", "contact": "MoSi2"}, "name": "MoSi₂ on c-BN(001)", "semiconductor": "c-BN", "semiconductor_face": "(001)", "contact": "MoSi2", "contact_structure": "MoSi₂ type", "contact_space_group": "I4/mmm", "spin": "none, so any magnetic order is left out", "terminating_element": null, "segregated_element": null, "method": "Periodic cells of alternating semiconductor and contact, each with two interfaces and its own orientation of the contact, which takes the strain. The learned potential PET-MAD chose each cell's endings and arrangement. Our DFT code then relaxed all but the semiconductor's middle in r²SCAN (PAW, 480 eV). A barrier joins r²SCAN's Fermi level to the bulk's HSE06 band edges through the electrostatic potential in that middle, with spin–orbit coupling in the valence edge. It and the interface energy are means of the cell's two interfaces. The interface energy is against the bulk semiconductor and the strained contact, whose strain energy is the learned potential's, at the chemical potentials given, which are in the middle of any range that is left free, and against the pure element for any added atoms. That with no reservoir has each cell at the potentials that favour it least, of those that the two crystals allow. A relaxation has settled once its forces are under 0.12 eV/Å and the next step promises under 0.03 eV, or once they are under 0.35 eV/Å and two steps have gained under 0.03 eV.", "check_against_measurements": {"summary": "This method failed its comparison with measurements on such contacts. Against published electron barriers of 13 contacts on GaN and AlN, it was 1.16 eV off (root mean square), though studies of n-type and p-type layers differ by more than that among themselves. Within one study, the difference between two contacts was 1.00 eV off, which is worse than the 0.42 eV of predicting none. AlGaN₂, BN, most compounds and interface energies are unchecked. That comparison came before the search was made to favour stoichiometric faces, and a rerun of most of its cases was still worse than predicting none. The calculated gaps of GaN and AlN are 3.15 and 5.61 eV, against a measured 3.43 (Liu et al., MRS Proceedings) and 6.02 (Physical Review B 82, 075208, 2010). So these values are this method's, and aren't known to be a real contact's.", "properties": {}}, "notes": ["with one cell, the barrier is that of the arrangement found, and another search could give a different one", "every interface is clean and at 0 K; the search lets the outer 3 to 4 Å of each crystal mix, which for a reactive metal can take up most or all of the contact, as that may be only 11 Å thick", "the search is short and can miss the lowest arrangement, and the barriers have no image lowering or band bending", "the k-mesh is shifted to leave out the zone's centre, so states at a band's very edge aren't sampled; a negative barrier means that the Fermi level lies in the band, and its size is rough", "VASP supplied the band edges' small steps from the k-mesh to the true extrema, and the spin–orbit shift", "in choosing the cells, any more or less N than a stoichiometric face has was priced at whichever end of the semiconductor's range of chemical potentials favours it least"], "electron_barrier_eV": 2.97, "hole_barrier_eV": 2.81, "hse06_band_gap_eV": 5.78, "interface_energy_J_per_m2": 4.83, "interface_energy_with_no_reservoir_J_per_m2": 4.94, "values_are": "means over the cells", "cells_without_a_result": 0, "barrier_standard_error_eV": 0.3, "barrier_standard_error_is": "from the difference between a cell's two interfaces", "chemical_potentials_against_the_elements_eV": {"B": -1.32, "N": -1.32, "Mo": -0.71, "Si": -0.35}, "cells": [{"contact_face": "(001)", "contact_strains_percent": [0.9, 0.9], "area_angstrom2": 52.2, "formula": "B72Mo15N72Si32", "electron_barrier_eV": 2.97, "hole_barrier_eV": 2.81, "interface_energy_J_per_m2": 4.83, "rough_electron_barriers_at_the_semiconductors_upper_and_lower_faces_from_the_field_in_its_middle_eV": [3.27, 2.67], "k_mesh": [4, 4, 1], "largest_force_eV_per_angstrom": 0.28, "relaxation_settled": true, "thickest_mixed_layer_angstrom": 0.0, "contact_atoms": 47, "contact_atoms_over_3.6_angstrom_from_the_semiconductors": 28, "structure_from_the_learned_potential": {"lattice_angstrom": [[5.11, 5.11, 0.0], [-5.11, 5.11, 0.0], [-0.782, -0.386, 29.391]], "species": ["Mo", "Mo", "Mo", "Mo", "Mo", "Si", "Si", "Si", "Si", "Si", "Si", "Si", "N", "N", "N", "N", "B", "B", "B", "B", "B", "B", "B", "B", "N", "N", "N", "N", "N", "N", "N", "N", "B", "B", "B", "B", "B", "B", "B", "B", "N", "N", "N", "N", "N", "N", "N", "N", "B", "B", "B", "B", "B", "B", "B", "B", "N", "N", "N", "N", "N", "N", "N", "N", "B", "B", "B", "B", "B", "B", "B", "B", "N", "N", "N", "N", "N", "N", "N", "N", "B", "B", "B", "B", "B", "B", "B", "B", "N", "N", "N", "N", "N", "N", "N", "N", "B", "B", "B", "B", "B", "B", "B", "B", "N", "N", "N", "N", "N", "N", "N", "N", "B", "B", "B", "B", "B", "B", "B", "B", "N", "N", "N", "N", "N", "N", "N", "N", "B", "B", "B", "B", "B", "B", "B", "B", "N", "N", "N", "N", "N", "N", "N", "N", "B", "B", "B", "B", "B", "B", "B", "B", "N", "N", "N", "N", "Si", "Si", "Si", "Si", "Si", "Mo", "Mo", "Mo", "Mo", "Mo", "Si", "Si", "Si", "Si", "Si", "Si", "Si", "Si", "Si", "Si", "Mo", "Mo", "Mo", "Mo", "Mo", "Si", "Si", "Si", "Si", "Si", "Si", "Si", "Si", "Si", "Si"], "cartesian_positions_angstrom": [[3.274, 5.616, -11.15], [0.248, 6.52, -11.051], [-0.641, 3.346, -11.037], [2.422, 2.476, -10.855], [-3.813, 4.485, -10.732], [-1.56, 5.076, -9.779], [1.301, 4.649, -9.765], [-0.944, 9.284, -9.538], [1.232, 7.498, -8.95], [-1.295, 1.992, -8.805], [1.275, 1.917, -8.734], [-1.271, 7.177, -8.676], [-3.834, 5.318, -8.128], [3.853, 5.272, -8.089], [1.288, 5.097, -8.085], [-1.3, 5.341, -8.056], [2.541, 5.112, -7.251], [0.023, 5.123, -7.26], [0.021, 0.046, -7.235], [-2.579, 5.157, -7.235], [2.518, 7.64, -7.208], [0.063, 2.522, -7.147], [0.075, 7.646, -7.144], [2.509, 2.52, -7.095], [-2.563, 3.835, -6.372], [0.001, 8.952, -6.352], [-0.014, 3.83, -6.349], [2.564, 3.83, -6.322], [2.543, 6.381, -6.307], [0.015, 6.38, -6.287], [0.006, 1.271, -6.26], [-2.567, 6.375, -6.231], [-3.833, 3.83, -5.419], [1.279, 3.843, -5.404], [-1.282, 3.831, -5.425], [3.836, 3.834, -5.41], [1.282, 6.392, -5.388], [-1.286, 1.283, -5.391], [-1.271, 6.382, -5.374], [1.275, 1.272, -5.351], [1.276, 7.67, -4.511], [-1.28, 5.098, -4.517], [-1.273, 7.67, -4.511], [1.275, 5.115, -4.514], [3.833, 5.106, -4.518], [-3.838, 5.092, -4.503], [1.277, 2.565, -4.505], [-1.283, 2.563, -4.517], [5.105, 5.107, -3.595], [0.0, 2.561, -3.6], [-2.555, 2.56, -3.603], [-2.552, 5.104, -3.6], [2.557, 2.559, -3.596], [2.556, 5.11, -3.604], [-0.005, 5.105, -3.605], [-0.001, 7.668, -3.598], [0.0, 1.278, -2.71], [0.0, 3.832, -2.71], [-2.555, 3.832, -2.71], [-2.555, 6.387, -2.71], [2.555, 3.832, -2.71], [2.555, 6.387, -2.71], [0.0, 6.387, -2.71], [0.0, 8.942, -2.71], [-3.832, 3.832, -1.807], [1.278, 1.278, -1.807], [3.832, 6.387, -1.807], [-1.278, 3.832, -1.807], [-1.278, 6.387, -1.807], [3.832, 3.832, -1.807], [1.278, 3.832, -1.807], [1.278, 6.387, -1.807], [-3.832, 5.11, -0.903], [1.278, 2.555, -0.903], [-1.278, 2.555, -0.903], [-1.278, 5.11, -0.903], [-1.278, 7.665, -0.903], [3.832, 5.11, -0.903], [1.278, 5.11, -0.903], [1.278, 7.665, -0.903], [-2.555, 2.555, 0.0], [-2.555, 5.11, 0.0], [5.11, 5.11, 0.0], [0.0, 2.555, 0.0], [0.0, 5.11, 0.0], [0.0, 7.665, 0.0], [2.555, 2.555, 0.0], [2.555, 5.11, 0.0], [-2.555, 3.832, 0.903], [-2.555, 6.387, 0.903], [0.0, 1.278, 0.903], [0.0, 3.832, 0.903], [0.0, 6.387, 0.903], [0.0, 8.942, 0.903], [2.555, 3.832, 0.903], [2.555, 6.387, 0.903], [3.832, 6.387, 1.807], [-1.278, 3.832, 1.807], [-3.832, 3.832, 1.807], [1.278, 1.278, 1.807], [1.278, 3.832, 1.807], [1.278, 6.387, 1.807], [-1.278, 6.387, 1.807], [3.832, 3.832, 1.807], [-1.278, 2.555, 2.71], [-1.278, 5.11, 2.71], [-3.832, 5.11, 2.71], [1.278, 2.555, 2.71], [1.278, 5.11, 2.71], [1.278, 7.665, 2.71], [-1.278, 7.665, 2.71], [3.832, 5.11, 2.71], [5.116, 5.11, 3.607], [-0.002, 2.557, 3.604], [2.557, 7.666, 3.607], [-2.556, 5.11, 3.611], [2.557, 2.554, 3.602], [2.556, 5.114, 3.601], [-0.003, 5.111, 3.606], [0.0, 7.665, 3.605], [2.565, 3.826, 4.498], [2.556, 6.395, 4.506], [-0.019, 3.829, 4.515], [0.015, 8.941, 4.508], [-2.56, 3.838, 4.522], [-0.007, 6.387, 4.516], [0.016, 1.283, 4.52], [-2.551, 6.384, 4.52], [1.268, 3.836, 5.371], [1.271, 6.382, 5.384], [-1.249, 8.945, 5.381], [-1.272, 1.269, 5.384], [-1.296, 3.834, 5.415], [-3.828, 3.827, 5.411], [-1.282, 6.398, 5.42], [-3.812, 6.39, 5.424], [3.849, 5.109, 6.251], [1.262, 5.105, 6.248], [-1.295, 2.562, 6.316], [1.302, 2.555, 6.318], [1.283, 7.685, 6.328], [-1.258, 7.654, 6.325], [-1.296, 5.131, 6.379], [-3.809, 5.085, 6.376], [2.557, 5.006, 7.062], [2.555, 7.468, 7.095], [2.575, 2.848, 7.079], [-2.554, 5.101, 7.224], [0.005, 2.557, 7.265], [0.029, 5.125, 7.28], [5.085, 5.099, 7.277], [0.011, 7.668, 7.351], [0.054, 3.836, 8.021], [-0.047, 1.277, 8.017], [0.208, 6.385, 8.19], [-0.17, 8.951, 8.202], [1.975, 6.406, 8.683], [3.194, 3.772, 8.75], [-2.54, 5.11, 9.313], [0.513, 4.042, 9.621], [-0.474, 1.094, 9.628], [-0.518, 6.109, 10.65], [0.556, 9.259, 10.66], [2.575, 5.132, 10.726], [1.59, 2.062, 10.738], [-1.536, 3.08, 10.753], [1.506, 7.189, 11.846], [-1.468, 8.181, 11.843], [-2.529, 5.129, 11.923], [0.477, 4.143, 12.021], [-0.433, 1.004, 12.036], [-1.54, 3.068, 13.264], [2.577, 5.134, 13.269], [1.585, 2.076, 13.26], [0.544, 9.202, 13.25], [-0.501, 6.168, 13.246], [-2.547, 5.124, 14.558], [1.533, 7.19, 14.548], [0.526, 4.097, 14.541], [-0.464, 1.032, 14.576], [-1.496, 8.199, 14.548], [-1.509, 3.058, 15.826], [2.568, 5.144, 15.798], [1.578, 2.07, 15.843], [0.526, 9.211, 15.85], [-0.495, 6.155, 15.814], [-2.536, 5.08, 17.136], [1.488, 7.28, 17.223], [0.52, 4.103, 17.1], [-0.393, 0.971, 17.252], [-1.507, 8.25, 17.191]]}, "structure_relaxed_in_r2scan": {"lattice_angstrom": [[5.11, 5.11, 0.0], [-5.11, 5.11, 0.0], [-0.847, -0.405, 29.442]], "species": ["Mo", "Mo", "Mo", "Mo", "Mo", "Si", "Si", "Si", "Si", "Si", "Si", "Si", "N", "N", "N", "N", "B", "B", "B", "B", "B", "B", "B", "B", "N", "N", "N", "N", "N", "N", "N", "N", "B", "B", "B", "B", "B", "B", "B", "B", "N", "N", "N", "N", "N", "N", "N", "N", "B", "B", "B", "B", "B", "B", "B", "B", "N", "N", "N", "N", "N", "N", "N", "N", "B", "B", "B", "B", "B", "B", "B", "B", "N", "N", "N", "N", "N", "N", "N", "N", "B", "B", "B", "B", "B", "B", "B", "B", "N", "N", "N", "N", "N", "N", "N", "N", "B", "B", "B", "B", "B", "B", "B", "B", "N", "N", "N", "N", "N", "N", "N", "N", "B", "B", "B", "B", "B", "B", "B", "B", "N", "N", "N", "N", "N", "N", "N", "N", "B", "B", "B", "B", "B", "B", "B", "B", "N", "N", "N", "N", "N", "N", "N", "N", "B", "B", "B", "B", "B", "B", "B", "B", "N", "N", "N", "N", "Si", "Si", "Si", "Si", "Si", "Mo", "Mo", "Mo", "Mo", "Mo", "Si", "Si", "Si", "Si", "Si", "Si", "Si", "Si", "Si", "Si", "Mo", "Mo", "Mo", "Mo", "Mo", "Si", "Si", "Si", "Si", "Si", "Si", "Si", "Si", "Si", "Si"], "cartesian_positions_angstrom": [[3.326, 5.617, -11.17], [0.299, 6.521, -11.072], [-0.589, 3.358, -11.065], [2.478, 2.479, -10.824], [-3.785, 4.502, -10.745], [-1.514, 5.114, -9.835], [1.323, 4.637, -9.8], [-0.915, 9.294, -9.558], [1.233, 7.614, -9.049], [-1.297, 2.011, -8.802], [1.316, 1.938, -8.77], [-1.256, 7.178, -8.678], [-3.836, 5.335, -8.146], [3.857, 5.265, -8.105], [1.296, 5.057, -8.109], [-1.295, 5.326, -8.084], [2.537, 5.095, -7.278], [0.034, 5.109, -7.296], [0.03, 0.049, -7.252], [-2.578, 5.157, -7.262], [2.445, 7.632, -7.227], [0.118, 2.521, -7.149], [0.136, 7.66, -7.171], [2.463, 2.516, -7.104], [-2.57, 3.824, -6.392], [0.022, 8.948, -6.356], [-0.012, 3.819, -6.354], [2.562, 3.818, -6.326], [2.533, 6.382, -6.328], [0.031, 6.386, -6.315], [0.012, 1.275, -6.275], [-2.574, 6.381, -6.246], [-3.824, 3.84, -5.43], [1.273, 3.839, -5.419], [-1.286, 3.824, -5.454], [3.838, 3.827, -5.435], [1.282, 6.381, -5.407], [-1.285, 1.283, -5.42], [-1.267, 6.387, -5.406], [1.278, 1.271, -5.363], [1.282, 7.669, -4.521], [-1.277, 5.099, -4.524], [-1.263, 7.668, -4.515], [1.274, 5.106, -4.514], [3.827, 5.106, -4.525], [-3.84, 5.098, -4.503], [1.274, 2.566, -4.5], [-1.29, 2.56, -4.523], [5.103, 5.105, -3.609], [-0.005, 2.56, -3.611], [-2.558, 2.56, -3.613], [-2.558, 5.104, -3.611], [2.56, 2.56, -3.61], [2.553, 5.107, -3.613], [-0.002, 5.105, -3.612], [0.007, 7.668, -3.612], [0.0, 1.278, -2.71], [0.0, 3.832, -2.71], [-2.555, 3.832, -2.71], [-2.555, 6.387, -2.71], [2.555, 3.832, -2.71], [2.555, 6.387, -2.71], [0.0, 6.387, -2.71], [0.0, 8.942, -2.71], [-3.832, 3.832, -1.807], [1.278, 1.278, -1.807], [3.832, 6.387, -1.807], [-1.278, 3.832, -1.807], [-1.278, 6.387, -1.807], [3.832, 3.832, -1.807], [1.278, 3.832, -1.807], [1.278, 6.387, -1.807], [-3.832, 5.11, -0.903], [1.278, 2.555, -0.903], [-1.278, 2.555, -0.903], [-1.278, 5.11, -0.903], [-1.278, 7.665, -0.903], [3.832, 5.11, -0.903], [1.278, 5.11, -0.903], [1.278, 7.665, -0.903], [-2.555, 2.555, 0.0], [-2.555, 5.11, 0.0], [5.11, 5.11, 0.0], [0.0, 2.555, 0.0], [0.0, 5.11, 0.0], [0.0, 7.665, 0.0], [2.555, 2.555, 0.0], [2.555, 5.11, 0.0], [-2.555, 3.832, 0.903], [-2.555, 6.387, 0.903], [0.0, 1.278, 0.903], [0.0, 3.832, 0.903], [0.0, 6.387, 0.903], [0.0, 8.942, 0.903], [2.555, 3.832, 0.903], [2.555, 6.387, 0.903], [3.832, 6.387, 1.807], [-1.278, 3.832, 1.807], [-3.832, 3.832, 1.807], [1.278, 1.278, 1.807], [1.278, 3.832, 1.807], [1.278, 6.387, 1.807], [-1.278, 6.387, 1.807], [3.832, 3.832, 1.807], [-1.278, 2.555, 2.71], [-1.278, 5.11, 2.71], [-3.832, 5.11, 2.71], [1.278, 2.555, 2.71], [1.278, 5.11, 2.71], [1.278, 7.665, 2.71], [-1.278, 7.665, 2.71], [3.832, 5.11, 2.71], [5.117, 5.108, 3.618], [0.0, 2.56, 3.615], [2.556, 7.669, 3.612], [-2.555, 5.109, 3.617], [2.554, 2.558, 3.613], [2.555, 5.11, 3.608], [-0.007, 5.114, 3.616], [-0.0, 7.661, 3.612], [2.55, 3.83, 4.504], [2.559, 6.395, 4.499], [-0.019, 3.834, 4.522], [0.016, 8.936, 4.517], [-2.55, 3.838, 4.522], [-0.01, 6.39, 4.52], [0.014, 1.283, 4.514], [-2.557, 6.383, 4.516], [1.262, 3.839, 5.402], [1.267, 6.388, 5.399], [-1.264, 8.945, 5.396], [-1.263, 1.274, 5.399], [-1.296, 3.835, 5.447], [-3.815, 3.828, 5.436], [-1.293, 6.399, 5.432], [-3.816, 6.383, 5.436], [3.836, 5.111, 6.264], [1.274, 5.113, 6.266], [-1.289, 2.553, 6.328], [1.292, 2.552, 6.321], [1.28, 7.675, 6.334], [-1.281, 7.659, 6.333], [-1.3, 5.14, 6.378], [-3.803, 5.088, 6.381], [2.555, 5.109, 7.082], [2.555, 7.463, 7.131], [2.553, 2.761, 7.128], [-2.551, 5.11, 7.233], [0.004, 2.552, 7.28], [0.029, 5.122, 7.284], [5.084, 5.098, 7.282], [0.0, 7.674, 7.349], [0.056, 3.838, 8.026], [-0.048, 1.268, 8.031], [0.188, 6.397, 8.186], [-0.18, 8.944, 8.198], [1.941, 6.469, 8.736], [3.176, 3.752, 8.738], [-2.553, 5.111, 9.326], [0.489, 4.014, 9.634], [-0.485, 1.097, 9.639], [-0.527, 6.05, 10.662], [0.532, 9.287, 10.67], [2.559, 5.113, 10.71], [1.601, 2.059, 10.699], [-1.596, 3.052, 10.704], [1.489, 7.185, 11.835], [-1.484, 8.147, 11.832], [-2.551, 5.112, 11.936], [0.461, 4.116, 12.017], [-0.456, 1.0, 12.027], [-1.573, 3.05, 13.264], [2.559, 5.119, 13.289], [1.582, 2.063, 13.262], [0.518, 9.182, 13.255], [-0.515, 6.148, 13.258], [-2.571, 5.111, 14.581], [1.521, 7.17, 14.559], [0.514, 4.07, 14.551], [-0.49, 1.025, 14.59], [-1.514, 8.182, 14.56], [-1.531, 3.039, 15.837], [2.558, 5.12, 15.806], [1.549, 2.048, 15.847], [0.506, 9.2, 15.855], [-0.51, 6.147, 15.822], [-2.531, 5.086, 17.154], [1.462, 7.267, 17.252], [0.494, 4.117, 17.12], [-0.448, 0.956, 17.257], [-1.528, 8.242, 17.211]]}}], "notes_on_the_results": {"notes": ["the search could add or remove atoms at the chemical potentials given, as if from a reservoir, and the interface energy includes what that gained; had the two crystals been their only source, with pure elements left over, the same cells would give 4.94 J/m², or less if those elements reacted in turn"]}, "run_times": ["structure search with the learned potential PET-MAD (191 atoms): 994 s on 16 vCPUs (AMD EPYC).", "r²SCAN relaxation in our DFT code (191 atoms): 189 s on 16 vCPUs (AMD EPYC).", "r²SCAN single point in our DFT code (191 atoms): 479 s on 16 vCPUs (Intel Xeon)."]}